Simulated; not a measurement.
{"formula": "SrSn(PO4)2", "space_group": "C2/c", "property": "point defect", "of": {"defect": "interstitial Sn"}, "method": {"name": "r²SCAN supercell at one k-point, searched from several starting structures in PBEsol, relaxed in VASP, given its energies by single points in our DFT code, corrected for its size, and set against HSE06's band edges", "program": "VASP 6.6.1 for the supercells' structures, with our DFT code for their energies, our DFT code for the band edges and the permittivity, and pydefect 0.10.1 for the correction", "known_error": "This sort of defect wasn't checked systematically, but donors' levels deeper than 0.1 eV were 0.4 eV from measured ones on average, and anion vacancies' 0.6 eV; formation energies were 0.5 eV off for Schottky and Frenkel pairs, nearly all in halides, and a like calculation of neutral oxygen vacancies was 0.8 eV off. All those tests but the oxygen vacancies' had VASP's energies for the supercells, and not our DFT code's. The cells weren't relaxed again in our DFT code, which would usually change the energies only slightly. A capture's relaxation and emission peak are more sensitive to that."}, "notes": ["Charges from +4 to 0 were calculated, in a supercell of 96 atoms whose images lie 9.7 Å apart. There, at one mean-value k-point, away from Γ, VASP relaxed 21 defect structures with PBEsol, and then, with r²SCAN, the best at each charge that the defect held. A relaxation stops, often at its first step in the second functional, once it is predicted to gain under 4 meV more in the first or 8 meV in the second, and that gain is counted. One that runs out of steps may have up to 50 meV left. The size correction (after Kumagai and Oba) uses a static permittivity of 6.5 to 9.5 by axis.", "The remaining notes are on the crystal's structure and ground state.", "The gap in r²SCAN is typically 20 to 30% too narrow, by our tests."], "caution": "Some of these results are doubtful; see the notes after them.", "values": {"host_band_gap_eV": 5.83, "stable_charges": [4, 2, 0], "further_charges_may_be_stable": true, "transition_levels": [{"charges": "+4/+2", "above_valence_band_eV": 0.93, "below_conduction_band_eV": 4.9}, {"charges": "+2/0", "above_valence_band_eV": 3.7, "below_conduction_band_eV": 2.13}], "formation_energy_with_fermi_level_at_valence_band_top_eV": {"+4": -5.93, "+3": -4.92, "+2": -4.07, "+1": -0.01, "0": 3.33}, "formation_energy_with_fermi_level_in_mid_gap_eV": 1.76, "growth_for_these_energies": {"favours_the_defect": "most", "chemical_potentials_from_elements_at_0_K_eV": {"Sn": -0.06}, "in_equilibrium_with": ["solid Sr₂P₂O₇ from the Materials Project", "solid Sr₂SnO(PO₄)₂ (structure by analogy)", "solid Sn₃(PO₄)₂ from the Materials Project"]}, "opposite_growth": {"chemical_potentials_from_elements_at_0_K_eV": {"Sn": -4.07}, "in_equilibrium_with": ["O₂ gas at 1000 K and 1 bar", "solid Sr₂P₂O₇ from the Materials Project", "solid SnP₂O₇ from the Materials Project"], "adds_to_formation_energy_eV": 4.02}, "capture_of_a_carrier": {"charge_before": 0, "captures": "hole", "zero_phonon_line_eV": 3.33, "relaxation_energy_eV": 1.44, "mean_phonon_energy_meV": 56, "huang_rhys_factor": null, "classical_barrier_to_nonradiative_capture_eV": null, "emission_peak_if_radiative_eV": 1.89, "emission_width_at_300_K_eV": 0.75}}, "structure": {"cell": {"a": 16.746, "b": 5.24, "c": 8.133, "beta": 115.98}, "sites": [["Sr", "4e", 0, 0.6796, 0.25], ["Sn", "4c", 0.25, 0.25, 0], ["P", "8f", 0.1416, 0.2383, 0.258], ["O", "8f", 0.0513, 0.2801, 0.1012], ["O", "8f", 0.1416, 0.0197, 0.8544], ["O", "8f", 0.1584, 0.459, 0.3983], ["O", "8f", 0.2209, 0.2297, 0.2127]], "relaxed_in": "r²SCAN", "starting_structure": "a measured one from the Crystallography Open Database"}, "ground_state": {"method": "r²SCAN", "program": "our DFT code", "energy_above_hull_meV_per_atom": 0, "magnetic_order": "none"}, "notes_on_the_results": {"notes": ["Aligned by the mean electrostatic potential, HSE06's valence-band top lies 0.84 eV below r²SCAN's, and its conduction-band bottom 0.30 eV above r²SCAN's, whose gap is 4.69 eV with the supercell's settings. These values leave out spin–orbit coupling, which hardly changes the ground state's gap. Unless it is said below, a deep level stays put while those edges move, so its depth changes by that edge's shift.", "The formation energies and levels are from single points in our DFT code with r²SCAN, at the same k-point, on the structures that VASP relaxed: the perfect cell's and the defect's at charges of +4, +3, +2, +1 and 0. The elements' energies are our DFT code's too, as the chemical potentials are. The structures, the spins, the orbitals that decide which states count and the relaxation that follows a capture are VASP's. So are r²SCAN's own gap and band edges above, and the energy by which the perfect crystal traps a carrier, which therefore compares only roughly with the energies here.", "The level (+4/+2) takes more than one electron at once, but there the charge +3 lies 0.08 eV higher, so near that a negative U isn't shown. The level (+2/0) takes more than one electron at once (negative U), and there the charge +1 lies 0.37 eV higher.", "At a charge of +2, it has 4 O at 2.15 to 2.48 Å. At a charge of +4, it has 6 O at 2.05 to 2.25 Å. At a charge of 0, it has 4 O at 2.16 to 2.58 Å, and 2 O atoms have moved 1.2 to 1.4 Å off their sites.", "From its element at 0 K, whatever else that would form, it costs 0.06 eV less.", "At a charge of 0 the defect can capture a hole from the valence-band top, which frees 3.33 eV. The atoms then move, by 6.4 amu^½ Å in mass-weighted distance, and give 1.44 eV to phonons, so the emission peaks at 1.89 eV. Of that relaxation, 0.37 eV is the correction for the cell's size, mostly for the ions' polarisation beyond it. The motion and its forces are only those within the cell. By the forces that set off that motion, the phonons' mean energy is 56 meV. That makes the band 0.67 eV wide at half its height in the cold, and 0.75 eV at 300 K. The classical barrier to capture and the Huang–Rhys factor are too sensitive to the small forces that were left on the initial structure to be given. Any error in HSE06's gap passes into these energies. This capture is at the level (+1/0), 3.33 eV above the valence-band top and 2.49 eV below the conduction-band bottom. That isn't among the levels above, since the state at a charge of +1 misses being stable by 0.37 eV where it comes nearest. In that state, with one unpaired electron and 50% of the atoms' spin on one Sn, it has 4 O at 2.14 to 2.46 Å, and 2 O atoms have moved 0.9 to 1.1 Å off their sites. Stiff modes rule the phonons' mean energy, and far softer ones the atoms' motion, so a Huang–Rhys factor made from that energy couldn't be trusted. The hole is taken from its band's edge, though by this method it first traps itself in this crystal, by 0.99 eV, which would lower the zero-phonon line by as much. In our tests in GaN, this method's emission peaks were 0.15 to 0.9 eV too low.", "At a charge of +4 at least one starting structure didn't settle, or rearranged the whole cell, and is left out. No run was made at a negative charge, since the search stops where PBEsol shows no level of the defect's own for more electrons, so such a state isn't ruled out.", "O₂ is taken as no richer than at 1000 K and 1 bar, and all else is at 0 K. With the Fermi level less than 2.03 eV above the valence-band top its energy is below zero, so it would form until it had pushed the Fermi level back.", "The size correction reaches 3.8 eV, so the energy at a charge of +4 and +3 is less sure. By this method, the last hole at a charge of +4 is bound hardly more deeply, if at all, than one that traps itself in the perfect crystal, which gains 0.99 eV with its self-interaction avoided. So it may belong or pass to the host, and that charge may not be stable. Each charge's spin was chosen at a k-point that splits degenerate levels, and in PBEsol unless another came close there, so a higher one may be the true one. Only its likeliest places were calculated, so a lower one may have been missed. Only the nearest neighbours are listed, so longer bonds may be left out. HSE06 often makes so wide a gap too narrow, by a few tenths of an eV or, in the widest, by over 2 eV, so levels may lie further from one edge or both than is given, and one just inside the true gap may be missed. The edges' error also passes into the formation energies of charged states, and of those with a shallow or localised carrier."]}, "run_times": {"this_property": ["Our DFT code, r²SCAN single point (24 atoms, 36 k-points): 17 s on 4 vCPUs (AMD EPYC).", "Our DFT code, HSE06 single point (24 atoms, 16 k-points): 40 s on 16 vCPUs (AMD EPYC).", "Our DFT code, r²SCAN single point with band energies (24 atoms, 72 k-points, bands at 4 k-points): 8 s on 16 vCPUs (AMD EPYC).", "Our DFT code, r²SCAN DFPT Γ-point phonons, permittivity and Born charges with their ground state (24 atoms, 36 k-points, further k-points of its own for the field's response): 44 s on 16 vCPUs (AMD EPYC).", "pydefect, finite-size charge corrections, 20 runs: 2 to 9 s each on 4 vCPUs (Intel Xeon), summing to 69 s.", "Our DFT code, r²SCAN single point, 6 runs (1 k-point): from 33 s (97 atoms, charged cell) to 2.2 min (97 atoms, spin-polarised, charged cell) on 4 vCPUs (Intel Xeon), summing to 7.2 min.", "Its runs, timed or not, include those on the perfect crystal, and any on an element, but not those behind its hull of competing phases."]}}